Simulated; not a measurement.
{"formula": "Zn3InGaO6", "space_group": "Cm", "property": "elastic stiffness", "method": {"name": "r²SCAN, from the stresses under strains of about 1% with the atoms relaxed, at 0 K", "program": "dft", "known_error": "In our tests of r²SCAN on semiconductors and insulators without moments, the bulk modulus was typically 6% from the measured one (167 crystals), and the shear modulus 4%, mostly too high (57)."}, "notes": ["The constants are the independent ones, in Voigt's notation, with x along a and y in the plane of a and b.", "The first three moduli are a polycrystal's, as Hill's means of Reuss's and Voigt's bounds, and they give the sound speeds and the Debye temperature. The hydrostatic bulk modulus is a single crystal's, in the limit of zero pressure. The minimum conductivity is Cahill's estimate of what vibrations alone would carry in the same solid fully disordered, at high temperature, and isn't the crystal's.", "An elastically stable crystal can still have unstable vibrations.", "The remaining notes are on the crystal's structure and ground state.", "The gap of an oxide of Zn, Cd, In or tetravalent Sn in r²SCAN is often half the real one."], "structure": {"cell": {"a": 27.829, "b": 3.276, "c": 11.397, "beta": 94.04}, "sites": [["Zn", "2a", 0, 0, 0], ["Zn", "2a", 0, 0, 0.4922], ["Zn", "2a", 0.0903, 0, 0.3397], ["Zn", "2a", 0.1863, 0, 0.0253], ["Zn", "2a", 0.1886, 0, 0.5268], ["Zn", "2a", 0.278, 0, 0.3732], ["Zn", "2a", 0.2821, 0, 0.876], ["Zn", "2a", 0.4981, 0, 0.2429], ["Zn", "2a", 0.4999, 0, 0.7431], ["Zn", "2a", 0.5948, 0, 0.0961], ["Zn", "2a", 0.7778, 0, 0.1225], ["Zn", "2a", 0.7828, 0, 0.6214], ["In", "2a", 0.3889, 0, 0.0594], ["In", "2a", 0.3903, 0, 0.5582], ["In", "2a", 0.8884, 0, 0.3086], ["In", "2a", 0.8918, 0, 0.8096], ["Ga", "2a", 0.0911, 0, 0.8452], ["Ga", "2a", 0.5942, 0, 0.5933], ["Ga", "2a", 0.6843, 0, 0.2747], ["Ga", "2a", 0.6901, 0, 0.7721], ["O", "2a", 0.0188, 0, 0.33], ["O", "2a", 0.0225, 0, 0.8318], ["O", "2a", 0.1011, 0, 0.518], ["O", "2a", 0.1054, 0, 0.0022], ["O", "2a", 0.1743, 0, 0.8415], ["O", "2a", 0.1824, 0, 0.3565], ["O", "2a", 0.2593, 0, 0.0319], ["O", "2a", 0.2604, 0, 0.5415], ["O", "2a", 0.3497, 0, 0.3873], ["O", "2a", 0.3517, 0, 0.8828], ["O", "2a", 0.4273, 0, 0.2324], ["O", "2a", 0.4305, 0, 0.7316], ["O", "2a", 0.5213, 0, 0.0829], ["O", "2a", 0.5242, 0, 0.5825], ["O", "2a", 0.5997, 0, 0.7631], ["O", "2a", 0.6104, 0, 0.2673], ["O", "2a", 0.6706, 0, 0.6137], ["O", "2a", 0.6782, 0, 0.1121], ["O", "2a", 0.7565, 0, 0.286], ["O", "2a", 0.7576, 0, 0.7851], ["O", "2a", 0.8495, 0, 0.1346], ["O", "2a", 0.8525, 0, 0.6379], ["O", "2a", 0.9291, 0, 0.9828], ["O", "2a", 0.9295, 0, 0.4825]], "relaxed_in": "r²SCAN", "starting_structure": "a calculated one from the Open Quantum Materials Database"}, "values": {"bulk_modulus_GPa": 163, "shear_modulus_GPa": 52.2, "young_modulus_GPa": 141, "poisson_ratio": 0.36, "elastically_stable": true, "elastic_constants_GPa": {"C11": 214, "C12": 124, "C13": 122, "C22": 248, "C23": 139, "C33": 241, "C44": 53.7, "C55": 51.7, "C66": 50.5, "C15": 0.5, "C25": 3.1, "C35": -5.9, "C46": 4.5}, "density_g_per_cm3": 6.11, "hydrostatic_bulk_modulus_GPa": 162, "bulk_modulus_bounds_GPa": [162, 164], "shear_modulus_bounds_GPa": [51.9, 52.4], "universal_anisotropy_index": 0.05, "bulk_over_shear_modulus": 3.12, "young_moduli_along_x_y_z_GPa": [135, 149, 144], "linear_compressibilities_along_x_y_z_per_TPa": [2.64, 1.69, 1.84], "longitudinal_sound_speed_km_per_s": 6.17, "transverse_sound_speed_km_per_s": 2.92, "mean_sound_speed_km_per_s": 3.29, "debye_temperature_K": 430, "minimum_lattice_thermal_conductivity_W_per_m_K": 1.3}, "ground_state": {"method": "r²SCAN", "program": "dft", "energy_above_hull_meV_per_atom": 16, "magnetic_order": "none"}, "run_times": {"this_property": ["r²SCAN relaxation in a fixed cell for the elastic constants, 9 runs (44 atoms, 40 k-points): from 32 s to 74 s (both of those: 5 steps) on 16 vCPUs (AMD EPYC), summing to 7.7 min."]}}